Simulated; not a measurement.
{"formula": "CsKSiOSe2", "space_group": "P-1", "property": "effective masses", "method": {"name": "r²SCAN+rVV10 without spin–orbit coupling or phonons, as the bare bands' conductivity masses, averaged over each edge's carriers at 300 K", "program": "The DFT code and BoltzTraP2 26.3.1", "known_error": "In our tests against HSE06 with spin–orbit coupling, r²SCAN's mean masses were 8% off for the electrons of 12 semiconductors and 13% off for the holes of nine, which were mostly too light."}, "notes": ["A carrier's mass is the harmonic mean over directions.", "The distance to the next band is the least at one k-point, among the states within 0.1 eV of the edge.", "Coordinates of k are in the reciprocal axes of the conventional cell.", "The remaining notes are on the crystal's structure and ground state.", "The gap in r²SCAN+rVV10 is typically 20 to 30% too narrow, by our tests."], "caution": "The crystal's structure or ground state is in some doubt; see the notes after the results.", "structure": {"cell": {"a": 7.274, "b": 6.902, "c": 7.382, "alpha": 79.94, "beta": 77.35, "gamma": 76.98}, "sites": [["Cs", "2i", 0.1256, 0.1901, 0.1657], ["K", "2i", 0.3414, 0.6078, 0.3234], ["Si", "2i", 0.3725, 0.0125, 0.6399], ["O", "2i", 0.4062, 0.9257, 0.4301], ["Se", "2i", 0.1407, 0.2822, 0.6591], ["Se", "2i", 0.3673, 0.7673, 0.8765]], "relaxed_in": "r²SCAN+rVV10", "starting_structure": "a calculated one from the Open Quantum Materials Database"}, "values": {"electron_mass_mₑ": 0.37, "electron_masses_by_direction_mₑ": {"at 24° from the normal to the ac plane": 0.25, "at 20° from the normal to the bc plane": 0.48, "at 14° from [011]": 0.5}, "electron_density_of_states_mass_mₑ": 0.38, "effective_density_of_conduction_states_at_300_K_per_cm3": 5.9e+18, "conduction_bottom_at": "Γ", "distance_to_the_next_conduction_band_eV": 0.45, "hole_mass_mₑ": 1.5, "hole_masses_by_direction_mₑ": {"at 24° from [1−11]": 0.65, "at 3° from [10−1]": 2.1, "at 5° from [111]": 40}, "hole_density_of_states_mass_mₑ": 2.8, "effective_density_of_valence_states_at_300_K_per_cm3": 1.2e+20, "valence_top_at": "zone-boundary point k = (0, 0.5, 0)", "distance_to_the_next_valence_band_eV": 0.2}, "ground_state": {"method": "r²SCAN+rVV10", "program": "dft", "energy_above_hull_meV_per_atom": 42, "magnetic_order": "none"}, "notes_on_the_results": {"notes": ["The remaining notes are on the crystal's structure and ground state.", "The crystal's relaxation moved far from the starting structure."]}, "run_times": {"this_property": ["r²SCAN+rVV10 single point with band energies, 5 runs (12 atoms, 36 k-points): from 16 s (bands at 85 k-points) to 43 s (bands at 320 k-points) on 16 vCPUs (Intel Xeon), summing to 2.1 min.", "BoltzTraP2, band interpolation and Boltzmann transport (12 atoms, 4 bands, 612 irreducible k-points): 6 s on 4 vCPUs (Intel Xeon).", "Together these used 33 vCPU-minutes."]}}